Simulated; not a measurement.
{"formula": "BaCe(CO3)2F", "space_group": "R-3m", "property": "relaxed structure and formation energy", "method": {"name": "r²SCAN+U (U = 1 eV on Ce)", "program": "dft", "known_error": "On oxides and halides of Ce and uranium in our tests, it missed measured formation enthalpies by 0.04 eV per atom on average."}, "notes": ["A learned potential took the relaxation's first steps, and DFT finished it. No distortion of lower symmetry was looked for, except any that an order of spins or orbitals brings, so the crystal may be unstable against one.", "The hull is built from a list of measured and predicted phases of these elements, in the same method. Most of those were relaxed by a learned potential and then loosely by DFT, which in a few left the potential's cell as it was.", "The energies of the metals with a U, and of O₂, F₂ and Cl₂, each have a shift that is fitted to measured formation enthalpies.", "In our tests on fluorides of Cr and Co, the method favoured the metal's higher valence by about 0.2 eV per metal atom, which bears on the energy above the hull.", "A label such as Ba1 counts that element's sites, in the structure's order.", "The electrons with a U may settle in several states, and this is the lowest that a search found in this cell. The moment on Ce is the spin alone, without the orbital moment, which opposes the spin and is usually larger.", "In our tests on UO₂, CeO₂ and CeF₃, the gap in r²SCAN+U was about 1 to 3 eV too narrow (against the measured gaps in Chen and Kaltsoyannis, J. Phys. Chem. C 126, 11426, 2022; Lukens et al., Chemical Science, 2023; and Itoh et al., Journal of Luminescence, 2009).", "r²SCAN+U can choose the wrong magnetic order, or give one to a crystal that really has none."], "caution": "Some of these results are doubtful; see the notes after them.", "values": {"formation_energy_eV_per_atom": -2.794, "energy_above_hull_meV_per_atom": 2, "band_gap_eV": 1.95, "gap_is_direct": true, "least_direct_gap_eV": 1.95, "density_g_per_cm3": 4.87, "volume_Å3_per_atom": 12.91, "magnetic_order": "ferromagnetic", "kind_of_order_is_decided_in_this_method": false, "net_moment_μB_per_formula_unit": 1.0, "dimensions_of_bonding": 3, "is_polar": false, "nearest_neighbours_Å": {"C–O": 1.28, "Ce–F": 2.34, "Ba–O": 2.82}, "neighbours": {"Ba1": "12 O at 2.96 Å", "Ba2": "6 O at 2.82 Å and 6 F at 3.00 Å [BaO₆F₆ icosahedron]", "Ce": "1 F at 2.34 Å and 9 O (3 at 2.49 and 6 at 2.64 Å)", "C1 and C2": "3 O at 1.28 Å", "O1": "1 C at 1.28 Å, 1 Ce at 2.49 Å and 2 Ba at 2.96 Å", "O2": "1 C at 1.28 Å, 2 Ce at 2.64 Å and 1 Ba at 2.82 Å", "F": "1 Ce at 2.34 Å and 3 Ba at 3.00 Å"}, "shortest_distances_of_other_pairs_Å": {"Ba–C": 3.31}, "lowest_mixture_of_other_formulas": [{"formula": "Ba2Ce(CO3)3F", "space_group": "P2_1/m", "share_of_atoms": 0.727, "formation_energy_eV_per_atom": -2.719, "structure_is_from": "the Materials Project"}, {"formula": "Ce(CO3)F", "space_group": "P-62c", "share_of_atoms": 0.273, "formation_energy_eV_per_atom": -3.0, "structure_is_from": "the Materials Project"}], "energy_above_that_mixture_meV_per_atom": 2}, "measured": ["Measured at an unlisted temperature: a = 5.072 Å and c = 38.460 Å (Neues Jahrbuch für Mineralogie, Monatshefte, page 163, 1993; COD 9009383). The relaxed volume is 0.6% smaller. In the measured cell, the relaxed fractional coordinates put every atom within 0.03 Å of its measured place.", "Measured: density 4.6 g/cm³ (huanghoite).", "Measured: density 4.59 g/cm³ (huanghoite).", "Measured: density 4.67 g/cm³ (huanghoite, natural mineral, mixed rare earths).", "Measured: volume 12.98 Å³/atom (diffraction)."], "structure": {"cell": {"a": 5.078, "c": 38.152}, "sites": [["Ba", "3a", 0, 0, 0], ["Ba", "3b", 0, 0, 0.5], ["Ce", "6c", 0, 0, 0.2449], ["C", "6c", 0, 0, 0.1075], ["C", "6c", 0, 0, 0.3734], ["O", "18h", 0.1459, 0.8541, 0.3727], ["O", "18h", 0.1457, 0.8543, 0.1066], ["F", "6c", 0, 0, 0.1837]], "relaxed_in": "r²SCAN+U (U = 1 eV on Ce)", "before_relaxation": {"source": "a measured one from the Crystallography Open Database", "space_group": "R-3m", "cell": {"a": 5.072, "c": 38.46}, "sites": [["Ba", "3a", 0, 0, 0], ["Ba", "3b", 0, 0, 0.5], ["Ce", "6c", 0, 0, 0.2449], ["C", "6c", 0, 0, 0.1082], ["C", "6c", 0, 0, 0.3734], ["O", "18h", 0.1449, 0.8551, 0.3727], ["O", "18h", 0.1475, 0.8525, 0.1065], ["F", "6c", 0, 0, 0.1838]]}}, "notes_on_the_results": {"notes": ["The lowest orders that were compared lie within 1 meV per magnetic atom of each other, so in this method the crystal would order only below about 10 K, if at all, unless other pairs of spins couple more strongly.", "Through its 12 O, Ba1 shares edges with 6 Ba, 6 Ce and 6 C. Through its 6 O and 6 F, Ba2 shares faces with 6 Ce, edges with 6 Ba, and corners with 6 C. Through its 9 O and 1 F, Ce shares faces with 3 Ba, edges with 3 Ba and 3 C, and corners with 6 Ce and 3 C. Through its 3 O, C1 shares edges with 3 Ce, and corners with 3 Ba. Through its 3 O, C2 shares edges with 3 Ba, and corners with 3 Ce.", "The formation energy is relative to bcc Ba, Ce's fitted energy, graphite, O₂'s fitted energy and F₂'s fitted energy.", "Another structure of this formula, one from the Materials Project in space group P-3c1, lies 3 meV per atom below the crystal, which counts as a tie, and its volume is about 2% smaller.", "The relaxed crystal is itself among the listed phases, one from the Materials Project, and the Materials Project or the COD lists a sample in its space group.", "The magnetic order is undecided, since the lowest states are too close to rank with confidence.", "Occupations of the f shells' natural orbitals, out of 1 for each spin, with U = 1 eV on Ce: Ce, majority 1.00, 0.02 × 3, 0.01 × 3 and minority 0.02 × 2, 0.01 × 4, 0.00.", "The band gap is direct, at the zone-boundary point k = (0, 0, 1.5). Both edges of the gap belong to the majority spin. The valence bands are as high at Γ, to within 0.01 eV. Here k is in the reciprocal axes of the conventional cell."]}, "run_times": {"relaxation_and_ground_state": ["r²SCAN+U single point, 9 runs (22 atoms): from 13 s (49 k-points, light settings) to 40 s (49 k-points, spin-polarised) on 4 vCPUs (AMD EPYC), summing to 3.6 min.", "r²SCAN+U single point, 9 runs (spin-polarised): from 15 s (44 atoms, 25 k-points, light settings) to 43 s (44 atoms, 64 k-points, light settings) on 16 vCPUs (AMD EPYC), summing to 4.1 min.", "r²SCAN+U search for the lowest filling of the orbitals, 2 runs (22 atoms, 16 k-points, spin-polarised, light settings): 16 to 57 s each on 4 vCPUs (AMD EPYC).", "r²SCAN+U relaxation (22 atoms, 49 k-points, spin-polarised, 7 steps): 65 s on 16 vCPUs (AMD EPYC).", "r²SCAN+U single point with band energies, 2 runs (22 atoms, 169 k-points, spin-polarised): 26 s (bands at 6 k-points) and 28 s (bands at 39 k-points) on 16 vCPUs (AMD EPYC).", "Together these used 1.9 vCPU-hours."]}}